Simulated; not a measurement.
{"formula": "Y4IrPd2", "space_group": "R-3m", "property": "relaxed structure and formation energy", "method": {"name": "r²SCAN", "program": "dft", "known_error": "On alloys and other crystals with few anions or none in our tests, it missed measured formation enthalpies by 0.05 eV per atom and volumes by 1.5% on average. Its competing phases and elements may have used any of our builds. Put on one zero, their energies agreed within 0.13 meV per atom in nine of ten, but about one magnetic run in fifty ended in another state."}, "notes": ["A learned potential took the relaxation's first steps, and DFT finished it. No distortion of lower symmetry was looked for, except any that an order of spins or orbitals brings, so the crystal may be unstable against one.", "The values with spin–orbit coupling rest on a further run, with no atom moved. All the others leave it out.", "The hull is built from a list of measured and predicted phases of these elements, in the same method. Most of those were relaxed by a learned potential and then loosely by DFT, which in a few left the potential's cell as it was.", "In our tests the cohesive energies of 22 transition metals missed by 0.4 eV per atom on average, and a compound carries its elements' errors in proportion.", "The states at the Fermi level are averaged over about 0.1 eV.", "A label such as Y1 counts that element's sites, in the structure's order.", "The formation energy is relative to hcp Y (ferromagnetic in r²SCAN, unlike the real metal; the moments lower that metal by about 40 meV per Y atom), fcc Ir and fcc Pd (ferromagnetic in r²SCAN, unlike the real metal; the moments lower that metal by about 10 meV per Pd atom).", "Our list of phases has no other structure of this formula, so none was compared."], "structure": {"cell": {"a": 4.868, "c": 24.16}, "sites": [["Y", "6c", 0, 0, 0.1226], ["Y", "6c", 0, 0, 0.3734], ["Ir", "3a", 0, 0, 0], ["Pd", "6c", 0, 0, 0.2496]], "relaxed_in": "r²SCAN", "before_relaxation": {"source": "a calculated one from the Alexandria database", "space_group": "R-3m", "cell": {"a": 4.903, "c": 24.211}, "sites": [["Y", "6c", 0, 0, 0.1227], ["Y", "6c", 0, 0, 0.3734], ["Ir", "3a", 0, 0, 0], ["Pd", "6c", 0, 0, 0.2491]]}}, "values": {"formation_energy_eV_per_atom": -0.777, "energy_above_hull_meV_per_atom": 77, "cohesive_energy_eV_per_atom": 5.32, "band_gap_eV": 0.0, "states_at_fermi_level_per_eV_per_atom": 0.4, "unenhanced_sommerfeld_coefficient_mJ_per_K2_per_mol_of_atoms": 0.94, "density_g_per_cm3": 7.64, "volume_Å3_per_atom": 23.61, "magnetic_order": "none", "formation_energy_with_spin_orbit_eV_per_atom": -0.77, "band_gap_with_spin_orbit_eV": 0.0, "states_at_fermi_level_with_spin_orbit_per_eV_per_atom": 0.39, "dimensions_of_bonding": 3, "is_polar": false, "nearest_neighbours_Å": {"Y–Ir": 2.96, "Y–Pd": 2.96}, "neighbours": {"Y1": "1 Ir at 2.96 Å, 4 Pd (3 at 2.96 and 1 at 3.07 Å) and 6 Y (3 at 3.45 and 3 at 3.53 Å)", "Y2": "3 Ir at 2.97 Å, 4 Pd (1 at 2.99 and 3 at 3.00 Å) and 6 Y (3 at 3.41 and 3 at 3.45 Å)", "Ir": "8 Y (2 at 2.96 and 6 at 2.97 Å) and 6 Pd at 3.46 Å", "Pd": "8 Y at 2.96 to 3.07 Å and 3 Ir at 3.46 Å"}, "lowest_mixture_of_other_formulas": [{"formula": "YPd", "space_group": "Cmcm", "share_of_atoms": 0.571, "formation_energy_eV_per_atom": -0.921, "structure_is_from": "the Materials Project"}, {"formula": "Y7Ir3", "space_group": "Pnma", "share_of_atoms": 0.238, "formation_energy_eV_per_atom": -0.713, "structure_is_by_analogy": true}, {"formula": "Y5Ir3", "space_group": "P4/ncc", "share_of_atoms": 0.191, "formation_energy_eV_per_atom": -0.832, "structure_is_from": "the Materials Project"}], "energy_above_that_mixture_meV_per_atom": 77}, "notes_on_the_results": {"notes": ["No lower state came from starting with parallel spins."]}, "run_times": {"relaxation_and_ground_state": ["The learned potential PET-MAD, first guess at the structure, which DFT may not use (7 atoms): 13 s on 4 vCPUs (AMD EPYC).", "r²SCAN single point, 5 runs (7 atoms): from 9 s (196 k-points, light settings) to 16 s (500 k-points) on 4 vCPUs, summing to 65 s.", "r²SCAN relaxation (7 atoms, 256 k-points, 4 steps): 16 s on 4 vCPUs (Intel Xeon).", "r²SCAN single point with band energies (7 atoms, 256 k-points, bands at 154 k-points): 19 s on 4 vCPUs (Intel Xeon).", "r²SCAN single point with density of states (7 atoms, 108 k-points, 864-point k-mesh for the density of states): 13 s on 4 vCPUs (Intel Xeon).", "r²SCAN+SOC single point with density of states (7 atoms, 108 k-points, 864-point k-mesh for the density of states): 13 s on 16 vCPUs (AMD EPYC).", "Together these used 12 vCPU-minutes."]}}